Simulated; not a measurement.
{"formula": "Nb2AlB6", "space_group": "P6/mmm", "property": "optical response and colour of a metal", "method": {"name": "r²SCAN", "program": "dft", "known_error": "In our tests on 21 metals, its reflectance near 633 nm missed the measured one by 4 percentage points in the median, but by 19 to 28 in copper, TiN and AuAl₂, and in an earlier test by 38 in VN."}, "notes": ["The spectrum is that of independent particles, without local fields or spin–orbit coupling. The free electrons' damping isn't calculated, but taken as 0.1 eV. The transitions between bands are smeared by 0.1 eV, and their lifetimes, which would smooth peaks and dips, are left out.", "A reflectance is a flat surface's at normal incidence, and the colour is that of its mirror reflection in daylight. They and ε are means over polarisations. The film is free-standing and has that mean ε, and the sunlight is AM1.5G. The sphere is far smaller than the wavelength, and a value for a range is a mean over photon energy.", "The lowest plasmon is taken as the first energy at which ε₁ rises through zero with an ε₂ under 2, or under 5 if that zero is sharp."], "caution": "The crystal's structure or ground state is in some doubt; see the notes after the results.", "values": {"unscreened_plasma_energy_of_free_electrons_eV": 5.75, "least_unscreened_plasma_energy_over_polarisations_eV": 5.37, "polarisation_of_plasmon_and_onset": "none, as they are those of the mean ε", "lowest_plasmon_eV": null, "interband_onset_eV": null, "reflectance_percent": {"450 nm": 51, "550 nm": 55, "633 nm": 59, "650 nm": 59}, "permittivity_at_633_nm": {"ε1": -1.9, "ε2": 25}, "interband_ε2": {"0.5 eV": 57, "0.75 eV": 51, "1 eV": 26, "1.25 eV": 21, "1.5 eV": 24, "2 eV": 23, "3 eV": 16, "5 eV": 8.5}, "plasmonic_quality_−ε1/ε2_at_633_nm": 0.08, "colour_CIELAB": {"L*": 79, "a*": 1, "b*": 5, "C*": 5}, "sunlight_absorbed_by_an_opaque_piece_percent": 39, "daylight_through_a_10_nm_film_percent": 21, "width_of_hyperbolic_range_eV": 0.0, "absorption_of_a_small_sphere_in_water_um2_per_um3": {"400 to 700 nm": 14, "700 to 1350 nm": 5.0}, "mean_interband_ε2_from_800_to_2500_nm": 33}, "structure": {"cell": {"a": 5.288, "c": 3.325}, "sites": [["Nb", "2c", "1/3", "2/3", 0], ["Al", "1a", 0, 0, 0], ["B", "6k", 0.3293, 0, 0.5]], "relaxed_in": "r²SCAN", "starting_structure": "a calculated one from the Alexandria database"}, "ground_state": {"method": "r²SCAN", "program": "dft", "energy_above_hull_meV_per_atom": 64, "magnetic_order": "none"}, "notes_on_the_results": {"notes": ["The free electrons' plasma energy is 5.75 eV (5.9 across c and 5.4 along c). The mean ε₁ first rises through zero at 1.42 eV, but with an ε₂ of 24 that is too damped to count as a plasmon. The mean ε has no plasmon up to 23 eV.", "Up to 8 eV, the mean ε₂ of the transitions between bands has a local peak of 11 at 6.7 eV. It is already over 1 at 0.3 eV, the lowest energy that is looked at, so no onset is given.", "At 633 nm, by axis, ε is −5.2 + 23i across c and 4.7 + 28i along c. Depending on the polarisation, it reflects 60% across c and 57% along c, a contrast of 3 points.", "The absorption of a small sphere of it in water has no strong, clear peak between 0.5 and 5 eV, but rises to 44 μm² per μm³ by 5 eV. The sphere's plasmon needs ε₁ near −3.5 and a small ε₂.", "From 1.08 eV to 3.50 eV, ε₁ is negative for one polarisation and positive for another, and that is the widest of several such stretches. But to count as hyperbolic it has to be larger in size than ε₂ in both, and no such range is 0.05 eV wide. Within that stretch it comes nearest at 1.27 eV, where ε is −14 + 24i across c and 12 + 21i along c.", "The remaining notes are on the crystal's structure and ground state.", "Another structure of this formula, one from the Materials Project in space group P6/mmm too but with its atoms arranged differently, lies 21 meV per atom below the crystal."]}, "run_times": {"this_property": ["r²SCAN single point with independent-particle optics (9 atoms, 832 k-points, 64 bands, k·p interpolation between the k-points): 29 s on 4 vCPUs (AMD EPYC)."]}}